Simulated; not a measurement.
{"material": "amorphous SiO₂/largely crystalline HfO₂ with an oxide layer of 75% Pm and 25% Pb", "family": "dipole layers between amorphous silica and largely crystalline hafnia", "design": {"dopant": "Pm", "codopant": "Pb", "share": 25}, "added_cations_1e14_per_cm2": {"Pb": 1.81, "Pm": 5.44}, "method": "Learned potentials made this structure. NEP89 quenched the two films, and PET-MAD relaxed them, and then, with every mass set to 25 u, melted the middle of the stack at 5000 K, held it at 3200 K for 4.5 ps, cooled it to 1400 K in 9 ps and then to 100 K, and relaxed it. r²SCAN in our DFT code at 500 eV (PAW, Γ point, dipole correction) then relaxed it for up to 12 steps, towards 0.12 eV/Å. Atoms tagged 0 stayed where the potentials put them, and those tagged 2 moved as one body. The undoped stacks' and crystalline oxides' values were calculated beforehand in our DFT code, with the same PAW files. A threshold shift is the vacuum step of a blank, which is the same stack with a layer of HfO₂, less this stack's. The learned potential is poor for open 4f shells, so it melted La in place of Pm, and only the DFT relaxation tells the two apart. There Pm is trivalent, with its 4f electrons held in the core, so their levels are left out of the gap.", "check_against_measurements": "This method missed its check: for six elements, differences between mean shifts were 0.32 V off, where 0.25 was allowed and predicting no change gives 0.44. That supports a large change's direction, and not its size. The other quantities are unchecked. No measured shift was compared for Pb. No measured shift was compared for Pm.", "limits": "There is no silicon channel, gate metal or fixed charge, and the layer was put at the interface by hand. The potentials have no explicit long-range electrostatics. PET-MAD's energies favour large dipoles more than r²SCAN's do, so it probably exaggerates differences between layers. The slab's free faces can set its gap. The melt's height is fixed by an assumed volume for each oxide, which the added thickness mostly repeats.", "note": "This is one small glass. Its step scatters from glass to glass by 0.6 to 1.2 V, depending on the layer, so only the mean of many is a prediction. A state's shares are as our DFT code divides it among the atoms, and another division would give other shares.", "caution": "Some of these results are doubtful; see the notes after them.", "zero_of_the_shifts": "The blank only adds HfO₂ to HfO₂, which should shift nothing, yet its vacuum step lies 0.26 ± 0.05 V from that of the stack with no layer, for an unknown cause. So the zero of these shifts is unsure by about that much, and those from the blank were mostly more negative than the measured ones.", "threshold_shift_of_all_cells_V": {"mean": -0.621, "standard_error": 0.069, "cells": 128, "mean_from_the_stack_with_no_layer": -0.356}, "r2SCAN": {"vacuum_step_hafnia_less_silica_eV": -2.254, "slab_gap_eV": 3.24, "highest_filled_state_shares": {"Si": 0.01, "O": 0.77, "Hf": 0.02, "Pm": 0.02, "Pb": 0.18}, "lowest_empty_state_shares": {"Si": 0.0, "O": 0.46, "Hf": 0.54, "Pm": 0.0, "Pb": 0.0}, "threshold_shift_V": 0.862, "largest_force_left_eV_per_angstrom": 0.153, "dopants": {"Pb": {"effective_coordination_number": 3.11, "oxygen_bond_angstrom": 2.348, "share_of_its_oxygens_on_Si": 0.33, "share_of_its_oxygens_on_Hf": 0.5}, "Pm": {"effective_coordination_number": 4.82, "oxygen_bond_angstrom": 2.342, "share_of_its_oxygens_on_Si": 0.4, "share_of_its_oxygens_on_Hf": 0.55}}, "Si_O_Si_bridges": 44, "oxygens_on_one_Si": 8, "O_O_bonds": 0}, "structure_from_the_learned_potentials": {"cell_angstrom": [10.5, 10.5, 29.0], "elements": "Si O O O O O O O O O Si Si O Si O O O O O Si O O Si Si Si O O Si O O O O O Si Si Si Si O O O Si O Si O O Si O Si O O O O O O O Si Si O O Si O Si Si O O Si O O O O O Si Hf Hf O Hf Hf O O O Hf O Hf O O O O O O O O O O O Hf Hf O O O O O O O O O O O Hf O O O Hf O Hf Hf O Hf O O Hf O Hf Hf O O Hf O O Hf O O Hf Hf O Hf O O O Hf O Hf O O Hf Pm O Pb O Pb O O O Pm Pm O Pm O O Pm Pm O O O", "tags": "0100100000001111101000011001101000111101010101101010101100100110000111101112121222122222222111221122211212211212121112121222111221112121111212211111111111111111111", "positions_angstrom": [[1.001, 0.464, 6.061], [0.52, 9.551, 10.208], [0.733, 9.462, 5.434], [10.414, 1.648, 5.719], [2.785, 9.144, 11.294], [9.079, 9.995, 8.398], [3.467, 5.588, 7.273], [7.79, 6.24, 5.073], [2.524, 7.428, 5.448], [0.857, 7.606, 7.386], [3.625, 1.691, 6.524], [9.263, 5.832, 5.655], [9.215, 1.37, 12.09], [4.344, 8.9, 11.368], [5.506, 2.404, 12.382], [8.026, 3.853, 12.154], [6.864, 6.147, 11.555], [1.061, 4.887, 7.622], [1.202, 10.086, 13.0], [0.24, 6.236, 8.015], [2.949, 3.075, 7.011], [9.174, 3.035, 7.752], [0.988, 7.881, 5.783], [8.081, 5.132, 11.227], [1.822, 3.897, 10.922], [4.939, 6.402, 5.124], [7.831, 2.153, 5.694], [2.009, 10.358, 14.429], [0.305, 6.483, 9.588], [4.55, 7.909, 7.205], [5.165, 9.584, 12.564], [6.599, 3.22, 7.752], [0.977, 0.293, 7.666], [2.572, 4.368, 7.885], [9.663, 2.165, 10.781], [0.03, 10.481, 8.957], [0.377, 6.383, 11.199], [7.549, 9.174, 10.275], [10.41, 6.859, 5.063], [4.485, 7.271, 11.546], [3.802, 6.824, 6.24], [8.179, 2.311, 9.96], [9.294, 2.764, 6.129], [7.98, 4.771, 9.595], [5.089, 1.95, 5.857], [5.433, 6.163, 10.831], [2.53, 4.019, 9.454], [7.906, 3.385, 8.729], [0.29, 3.349, 11.046], [3.947, 0.714, 7.758], [3.312, 0.861, 14.356], [9.305, 6.053, 7.28], [0.023, 1.406, 9.663], [6.349, 5.993, 7.234], [1.622, 5.378, 11.577], [4.627, 3.005, 11.182], [7.565, 9.588, 8.728], [6.233, 4.165, 5.298], [0.676, 7.737, 12.004], [6.339, 5.727, 5.628], [6.504, 0.295, 8.503], [4.959, 0.556, 9.016], [1.241, 9.203, 11.633], [2.498, 0.951, 5.613], [7.126, 8.416, 7.709], [6.422, 2.822, 6.165], [9.533, 4.225, 5.403], [9.428, 5.91, 11.64], [5.57, 6.871, 9.403], [3.015, 3.051, 11.681], [4.774, 9.755, 9.991], [5.906, 7.376, 7.94], [1.663, 1.808, 20.005], [8.492, 0.252, 19.273], [8.108, 6.47, 17.555], [8.636, 7.111, 23.508], [5.205, 3.256, 19.701], [1.632, 8.366, 21.924], [3.732, 4.831, 20.261], [1.636, 0.391, 22.119], [3.385, 9.778, 22.408], [5.135, 8.366, 21.926], [6.802, 2.563, 17.209], [10.388, 5.962, 23.932], [3.385, 3.155, 23.879], [8.635, 5.639, 22.122], [10.385, 8.401, 23.881], [5.134, 3.115, 21.923], [6.881, 3.154, 23.878], [6.885, 8.404, 23.884], [3.386, 0.715, 23.932], [9.736, 6.586, 15.276], [3.48, 9.2, 20.259], [10.305, 4.558, 20.289], [3.386, 4.526, 22.408], [10.385, 9.776, 22.41], [1.336, 8.44, 17.505], [6.068, 1.959, 15.483], [10.386, 3.153, 23.877], [6.884, 0.714, 23.937], [1.636, 3.116, 21.923], [7.043, 4.717, 15.833], [9.933, 1.771, 19.687], [3.386, 5.964, 23.935], [5.773, 6.955, 18.965], [8.634, 8.366, 21.926], [5.137, 0.39, 22.118], [3.145, 8.253, 16.802], [2.757, 6.964, 19.094], [5.134, 5.64, 22.119], [5.2, 1.689, 18.176], [6.885, 9.776, 22.412], [7.414, 0.086, 13.917], [1.637, 7.111, 23.506], [4.376, 6.912, 20.218], [6.92, 4.519, 20.358], [6.081, 6.208, 16.933], [8.634, 0.39, 22.123], [4.082, 6.526, 16.498], [5.136, 1.861, 23.506], [6.685, 9.94, 20.107], [8.635, 1.862, 23.508], [5.135, 7.111, 23.508], [6.884, 5.965, 23.932], [4.414, 9.529, 17.628], [1.388, 8.786, 19.486], [7.124, 2.06, 19.65], [10.386, 0.714, 23.933], [1.636, 1.863, 23.506], [1.755, 3.306, 18.792], [8.716, 8.999, 18.34], [1.311, 5.361, 19.096], [6.884, 4.527, 22.408], [10.254, 9.699, 20.336], [10.386, 4.527, 22.407], [3.732, 1.659, 20.184], [0.509, 5.211, 17.321], [1.718, 0.275, 18.843], [9.013, 5.066, 16.322], [1.638, 5.641, 22.116], [8.658, 3.386, 19.812], [3.381, 8.405, 23.878], [8.634, 3.116, 21.924], [4.826, 0.046, 19.309], [7.954, 2.531, 13.9], [4.927, 4.593, 10.794], [1.594, 5.636, 15.253], [1.97, 3.493, 15.479], [4.003, 2.98, 14.435], [4.862, 1.929, 9.93], [9.544, 3.366, 15.341], [5.669, 4.211, 18.006], [8.812, 8.531, 16.109], [7.032, 0.333, 11.637], [0.24, 7.037, 19.634], [8.457, 7.198, 19.724], [8.59, 3.652, 17.862], [0.876, 0.323, 15.474], [0.581, 2.223, 16.703], [5.486, 10.055, 14.883], [2.827, 8.992, 14.986], [8.124, 0.956, 17.425], [6.547, 7.957, 15.937]]}, "structure_after_r2SCAN": {"cell_angstrom": [10.5, 10.5, 29.0], "elements": "Si O O O O O O O O O Si Si O Si O O O O O Si O O Si Si Si O O Si O O O O O Si Si Si Si O O O Si O Si O O Si O Si O O O O O O O Si Si O O Si O Si Si O O Si O O O O O Si Hf Hf O Hf Hf O O O Hf O Hf O O O O O O O O O O O Hf Hf O O O O O O O O O O O Hf O O O Hf O Hf Hf O Hf O O Hf O Hf Hf O O Hf O O Hf O O Hf Hf O Hf O O O Hf O Hf O O Hf Pm O Pb O Pb O O O Pm Pm O Pm O O Pm Pm O O O", "tags": "0100100000001111101000011001101000111101010101101010101100100110000111101112121222122222222111221122211212211212121112121222111221112121111212211111111111111111111", "positions_angstrom": [[1.001, 0.464, 6.061], [0.651, 9.4, 10.008], [0.733, 9.462, 5.434], [10.414, 1.648, 5.719], [2.752, 9.238, 11.51], [9.079, 9.995, 8.398], [3.467, 5.588, 7.273], [7.79, 6.24, 5.073], [2.524, 7.428, 5.448], [0.857, 7.606, 7.386], [3.625, 1.691, 6.524], [9.263, 5.832, 5.655], [8.954, 1.425, 12.18], [4.29, 8.929, 11.352], [5.525, 2.368, 12.312], [7.989, 3.874, 12.111], [6.839, 6.18, 11.555], [1.061, 4.887, 7.622], [0.822, 10.378, 12.644], [0.24, 6.236, 8.015], [2.949, 3.075, 7.011], [9.174, 3.035, 7.752], [0.988, 7.881, 5.783], [8.057, 5.16, 11.215], [1.762, 3.874, 10.894], [4.939, 6.402, 5.124], [7.831, 2.153, 5.694], [1.48, 10.956, 14.052], [0.297, 6.467, 9.587], [4.55, 7.909, 7.205], [5.108, 9.68, 12.512], [6.599, 3.22, 7.752], [0.977, 0.293, 7.666], [2.572, 4.368, 7.885], [9.549, 2.134, 10.862], [0.03, 10.448, 8.941], [0.354, 6.394, 11.19], [7.527, 9.226, 10.29], [10.41, 6.859, 5.063], [4.44, 7.3, 11.52], [3.802, 6.824, 6.24], [8.129, 2.292, 9.948], [9.294, 2.764, 6.129], [7.986, 4.778, 9.586], [5.089, 1.95, 5.857], [5.409, 6.181, 10.828], [2.502, 4.031, 9.451], [7.906, 3.385, 8.729], [0.245, 3.29, 11.053], [3.947, 0.714, 7.758], [2.803, 1.427, 13.932], [9.305, 6.053, 7.28], [-0.066, 1.252, 9.847], [6.349, 5.993, 7.234], [1.566, 5.347, 11.591], [4.627, 2.998, 11.137], [7.565, 9.588, 8.728], [6.233, 4.165, 5.298], [0.667, 7.769, 11.972], [6.339, 5.727, 5.628], [6.504, 0.295, 8.503], [4.955, 0.541, 9.0], [1.171, 9.251, 11.533], [2.498, 0.951, 5.613], [7.126, 8.416, 7.709], [6.422, 2.822, 6.165], [9.533, 4.225, 5.403], [9.402, 5.945, 11.645], [5.561, 6.869, 9.398], [2.997, 3.036, 11.607], [4.687, 9.733, 9.947], [5.906, 7.376, 7.94], [0.585, 2.662, 19.61], [7.516, 1.101, 18.87], [7.181, 7.186, 17.181], [7.557, 7.974, 23.074], [4.167, 4.066, 19.257], [0.554, 9.228, 21.49], [2.619, 5.72, 19.822], [0.557, 1.253, 21.684], [2.306, 10.64, 21.974], [4.056, 9.228, 21.492], [5.892, 3.392, 16.822], [9.309, 6.824, 23.498], [2.306, 4.017, 23.445], [7.556, 6.501, 21.688], [9.306, 9.264, 23.446], [4.055, 3.977, 21.488], [5.802, 4.016, 23.444], [5.806, 9.266, 23.449], [2.308, 1.577, 23.498], [8.696, 7.305, 14.826], [2.366, 10.203, 19.833], [9.249, 5.477, 19.856], [2.306, 5.389, 21.973], [9.306, 10.638, 21.976], [0.483, 9.346, 17.03], [5.41, 2.496, 15.123], [9.307, 4.015, 23.443], [5.805, 1.576, 23.503], [0.557, 3.978, 21.488], [6.143, 5.354, 15.512], [8.891, 2.64, 19.428], [2.307, 6.826, 23.501], [4.827, 7.742, 18.603], [7.555, 9.228, 21.492], [4.058, 1.252, 21.684], [2.347, 8.924, 16.569], [1.826, 7.892, 18.638], [4.055, 6.503, 21.685], [4.193, 2.512, 17.733], [5.806, 10.639, 21.978], [7.067, 0.287, 14.069], [0.558, 7.973, 23.072], [3.409, 7.733, 19.811], [5.834, 5.346, 19.944], [5.17, 6.859, 16.58], [7.555, 1.252, 21.689], [3.125, 7.129, 16.164], [4.057, 2.724, 23.072], [5.697, 10.778, 19.724], [7.556, 2.724, 23.073], [4.056, 7.974, 23.074], [5.805, 6.827, 23.498], [3.573, 10.295, 17.312], [0.369, 9.704, 18.967], [6.075, 2.911, 19.21], [9.307, 1.576, 23.499], [0.557, 2.725, 23.072], [0.696, 4.141, 18.403], [7.723, 9.86, 17.865], [0.346, 6.221, 18.716], [5.805, 5.39, 21.973], [9.211, 10.542, 19.89], [9.307, 5.389, 21.973], [2.671, 2.525, 19.734], [-0.35, 6.073, 16.908], [0.54, 1.254, 18.272], [8.171, 5.78, 15.911], [0.559, 6.503, 21.682], [7.627, 4.256, 19.413], [2.302, 9.267, 23.444], [7.555, 3.978, 21.49], [3.857, 0.911, 18.918], [7.557, 2.635, 13.851], [4.914, 4.6, 10.798], [0.968, 6.234, 14.934], [1.518, 4.132, 15.283], [3.435, 3.593, 14.131], [4.853, 1.926, 9.893], [8.853, 3.977, 15.175], [4.62, 5.015, 17.584], [7.783, 9.165, 15.646], [6.958, 0.328, 11.664], [-0.726, 7.93, 19.137], [7.53, 8.144, 19.228], [7.582, 4.508, 17.508], [0.33, 1.138, 14.936], [0.032, 2.872, 16.318], [4.776, 10.667, 14.575], [2.265, 9.647, 14.734], [7.27, 1.871, 17.066], [5.513, 8.655, 15.603]]}, "notes_on_the_results": {"known_limit": "Where our DFT code holds a lanthanide's 4f shell in the core, it uses pslibrary's PAW files with an added f projector. That projector was set by agreement with VASP, so a repeat in VASP isn't wholly independent. "}, "run_times": ["melt and quench of 2 cells with the learned potential PET-MAD, 64 runs (163 atoms): 2,333 to 4,987 s each on 4 vCPUs (AMD EPYC, Intel Xeon).", "r²SCAN relaxation in our DFT code, 128 runs (163 atoms): 156 to 1,598 s each on 16 vCPUs (AMD EPYC, Intel Xeon).", "HSE06 single point in our DFT code, 4 runs (163 atoms): 1,265 to 1,348 s each on 16 vCPUs (AMD EPYC, Intel Xeon)."]}